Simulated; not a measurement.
{"formula": "C", "crystal": "diamond", "space_group": "Fd-3m", "property": "how much a point defect lowers the lattice thermal conductivity", "of": {"defect": "Au on C's site", "site": "8a (0.125, 0.125, 0.125)", "charge": -1, "unpaired_electrons": 2, "guest's_distance_from_that_site_in_r²SCAN_Å": 0.08, "masses_amu": {"Au": 197.0, "C": 12.0}, "1e20_per_cm3_as_percent_of_the_atoms": 0.056}, "series": ["Defects on C's site in diamond, at a charge of −1, as scatterers of heat", "Au on C's site in diamond, at each charge, as a scatterer of heat", "Au on C's site in different crystals, at a charge of −1, as a scatterer of heat"], "method": {"programs": "VASP 6.6.1 for the forces, phono3py 4.13 for three-phonon scattering and the Boltzmann equation, FourPhonon 1.3 for four-phonon scattering, and our own scripts for the sum over the three lowest branches, isotope scattering (by Tamura's formula), relaxations, force constants and T-matrix", "steps": ["The defect's spin and starting structure were taken from a separate search of ours in VASP, among several structures. By that search's energies in r²SCAN, set against HSE06's band edges, this is its stable charge for Fermi levels from 3.63 to 4.72 eV above the valence-band top, in a gap of 5.3 eV.", "It was relaxed in r²SCAN in supercells of 64 and 216 sites, and from r²SCAN's structure in HSE06 and in PBEsol in 64, each at that method's own lattice constants, in a uniform background charge, with its spin held. Its distances and stretching constants are given for the large supercell in r²SCAN, and for the small one in the other two. ", "In each of those, force constants were calculated for the guest and its first neighbours, and for any far-moved or spin-bearing atoms and their neighbours, by moves of ±0.02 Å, with symmetry used for equivalent atoms. In r²SCAN's small supercell that was done for the nearest 17 atoms, out to about the second neighbours, and every method takes the outer ones' part from there. HSE06 and PBEsol take the change from the small supercell to the large one from r²SCAN. Further out, to about 7 Å, the change in the force constants comes from the defect's strain and the pure crystal's third-order constants.", "Each phonon's rate of scattering is the T-matrix's, which holds to all orders for one defect in an endless crystal (after Mingo and others, 2010). It's averaged over the defect's orientations, multiplied by the concentration, and added to the phonon's other rates. A rate that is given for a frequency is a weighted mean over the phonons within about 12% of it, each scaled to it as the fourth power (or within about 20% and as the square, for the pure crystal's). So near a sharp resonance it can be far from the rate at that very frequency. Mass and bonds interfere, so their separate parts don't add up to the whole. A resonance here is a frequency at which one scattering channel's phase shift rises through an odd multiple of π/2, where that channel scatters as strongly as it can. It may be sharp or very broad, and is counted only if the shift goes on by at least 0.1π before it falls back. The shifts are found with the crystal's spectrum smoothed over about 0.2% of its highest frequency, so a resonance that needs a sharper feature of that spectrum, such as a flat band's edge, isn't counted. In 200 tests on coarser grids of frequencies and wavevectors, 96% gave the same result within 3%. In the others the lowest resonance moved by up to 60%, or was found on only one grid.", "The pure crystal was relaxed in each method, at 0 K and with no thermal expansion. HSE06's was relaxed in r²SCAN with the hybrid's change in the forces and stress added, as found in a supercell of 64 atoms.", "Its harmonic force constants come from moving each atom by ±0.02 Å, in r²SCAN in a supercell of 216 atoms. HSE06's and PBEsol's are those, plus the method's own difference from r²SCAN in 64 atoms. Each supercell has one k-point, away from Γ, and a cutoff of 420 eV.", "Its third- and fourth-order constants were fitted to the forces in small, randomly shaken supercells, in r²SCAN and in PBEsol. HSE06 has no fit of its own. It takes r²SCAN's, with the third order multiplied by 1.06, the ratio of the two methods' cubic forces in one shaken supercell.", "The conductivity is the lattice's alone, with three-phonon, four-phonon and natural isotope scattering, and is a mean over directions unless one is named. Relaxation times were summed over a mesh of 29,791 wavevectors, except in the three lowest branches, which our own script summed over 6,000 distinct ones that crowd towards Γ. There the three- and four-phonon rates are interpolated, with the three-phonon ones near Γ calculated on meshes two and four times as fine. For longer waves than were calculated, both are taken to fall as the square of the frequency. What the full solution of the Boltzmann equation adds to the relaxation times' result was taken from a mesh of 9,261 wavevectors, and the tunnelling between branches was added."], "known_error": "This method missed our pass mark against measurements at 300 K. For 11 impurities that give few free carriers, r²SCAN's added thermal resistivity is typically off by a factor of 1.6, either way, where the mark was 1.5. The worst three are off by 2.5 to 3, and the conductivity itself typically by 22%. Of 21 pairs of their samples that differ clearly, 15 are in the right order. A twelfth impurity gave no result. It's much worse for dopants that give free carriers. For five in Si, 3C-SiC and GaN, the measured added resistivity is typically four times r²SCAN's, and can be far more, probably because the carriers' own scattering is left out. So these values aren't those of a crystal with that many free carriers. The change in the force constants is cut off beyond the nearest atoms, in every method alike. Against r²SCAN's own forces for a frozen sound wave, on ten dopants, that put the bonds' part of the scattering off by about 10% in the middle of the acoustic band, and by a typical factor of 1.5 (2.7 at worst) at the lowest frequencies tested, either way. Against published calculations of 12 defects, r²SCAN's added resistivity is within 40% for nine. For three shallow dopants it's about two to four times smaller than theirs, which we haven't explained."}, "results": {"r²SCAN": {"mean_conductivity_at_300_K_without_free_carriers_W_per_m_K": {"pure": 2250, "1e17 per cm³": 2200, "1e18 per cm³": 1960, "1e19 per cm³": 1150, "1e20 per cm³": 305, "1e21 per cm³": 60.1}, "defects_per_cm3_that_lower_it_by": {"a tenth": 7.2e+17, "half": 1.1e+19}, "with_1e20_defects_per_cm3": {"fall_at_300_K_percent": 86, "added_thermal_resistivity_at_300_K_m_K_per_kW": 2.8, "conductivity_at_300_K_with_part_of_the_scattering_W_per_m_K": {"the change of mass alone": 486, "the change of the bonds alone": 380}, "other_conductivities_W_per_m_K": {"at 200 K": {"pure": 4770, "with_defects": 309}, "at 400 K": {"pure": 1540, "with_defects": 323}, "at 600 K": {"pure": 964, "with_defects": 320}, "with boundaries that limit free paths to 20 nm, at 300 K": {"pure": 77.9, "with_defects": 58.3}, "with boundaries that limit free paths to 100 nm, at 300 K": {"pure": 314, "with_defects": 140}, "with boundaries that limit free paths to 1000 nm, at 300 K": {"pure": 1220, "with_defects": 222}}, "below_which_half_of_the_heat_is_carried_by_relaxation_times_at_300_K": {"frequency_THz": {"pure": 14}, "free_path_nm": {"pure": 500}}, "mean_scattering_rates_of_phonons_at_300_K_per_ns": {"4 THz": {"by_the_defects": 110, "by_their_mass_alone": 34, "by_their_bonds_alone": 11, "in_the_pure_crystal": 4.3}, "6 THz": {"by_the_defects": 100, "by_their_mass_alone": 1600, "by_their_bonds_alone": 170, "in_the_pure_crystal": 8.7}, "8 THz": {"by_the_defects": 79, "by_their_mass_alone": 210, "by_their_bonds_alone": 670, "in_the_pure_crystal": 13}, "12 THz": {"by_the_defects": 210, "by_their_mass_alone": 73, "by_their_bonds_alone": 130, "in_the_pure_crystal": 19}, "16 THz": {"by_the_defects": 170, "by_their_mass_alone": 53, "by_their_bonds_alone": 180, "in_the_pure_crystal": 21}, "24 THz": {"by_the_defects": 130, "by_their_mass_alone": 76, "by_their_bonds_alone": 120, "in_the_pure_crystal": 40}}}, "the_guest's_neighbours": [{"to": "1 C", "distance_Å": 1.89, "stretching_constant_eV_per_Å2": 26.8}, {"to": "3 C", "distance_Å": 1.91, "stretching_constant_eV_per_Å2": 23.5}], "C's_neighbours_in_the_pure_crystal": [{"to": "4 C", "distance_Å": 1.54, "stretching_constant_eV_per_Å2": 13.8}], "principal_stiffnesses_against_moving_that_atom_alone_eV_per_Å2": {"Au": [37.0, 37.0, 47.7], "C in the pure crystal": [46.2, 46.2, 46.2]}}, "HSE06": {"mean_conductivity_at_300_K_without_free_carriers_W_per_m_K": {"pure": 2510, "1e17 per cm³": 2450, "1e18 per cm³": 2170, "1e19 per cm³": 1240, "1e20 per cm³": 326, "1e21 per cm³": 64.0}, "defects_per_cm3_that_lower_it_by": {"a tenth": 6.4e+17, "half": 9.8e+18}, "with_1e20_defects_per_cm3": {"fall_at_300_K_percent": 87, "added_thermal_resistivity_at_300_K_m_K_per_kW": 2.7, "conductivity_at_300_K_with_part_of_the_scattering_W_per_m_K": {"the change of mass alone": 509, "the change of the bonds alone": 416}, "other_conductivities_W_per_m_K": {"at 200 K": {"pure": 5440, "with_defects": 330}, "at 400 K": {"pure": 1700, "with_defects": 348}, "at 600 K": {"pure": 1060, "with_defects": 349}, "with boundaries that limit free paths to 20 nm, at 300 K": {"pure": 79.3, "with_defects": 59.9}, "with boundaries that limit free paths to 100 nm, at 300 K": {"pure": 323, "with_defects": 146}, "with boundaries that limit free paths to 1000 nm, at 300 K": {"pure": 1300, "with_defects": 234}}, "below_which_half_of_the_heat_is_carried_by_relaxation_times_at_300_K": {"frequency_THz": {"pure": 14}, "free_path_nm": {"pure": 580}}, "mean_scattering_rates_of_phonons_at_300_K_per_ns": {"4 THz": {"by_the_defects": 100, "by_their_mass_alone": 31, "by_their_bonds_alone": 11, "in_the_pure_crystal": 3.3}, "6 THz": {"by_the_defects": 100, "by_their_mass_alone": 1600, "by_their_bonds_alone": 170, "in_the_pure_crystal": 6.9}, "8 THz": {"by_the_defects": 77, "by_their_mass_alone": 230, "by_their_bonds_alone": 670, "in_the_pure_crystal": 11}, "12 THz": {"by_the_defects": 210, "by_their_mass_alone": 75, "by_their_bonds_alone": 130, "in_the_pure_crystal": 17}, "16 THz": {"by_the_defects": 170, "by_their_mass_alone": 55, "by_their_bonds_alone": 180, "in_the_pure_crystal": 19}, "24 THz": {"by_the_defects": 130, "by_their_mass_alone": 75, "by_their_bonds_alone": 120, "in_the_pure_crystal": 38}}}, "the_guest's_neighbours": [{"to": "1 C", "distance_Å": 1.88, "stretching_constant_eV_per_Å2": 29.8}, {"to": "3 C", "distance_Å": 1.9, "stretching_constant_eV_per_Å2": 25.4}], "C's_neighbours_in_the_pure_crystal": [{"to": "4 C", "distance_Å": 1.53, "stretching_constant_eV_per_Å2": 15.6}], "principal_stiffnesses_against_moving_that_atom_alone_eV_per_Å2": {"Au": [38.5, 38.5, 49.7], "C in the pure crystal": [48.9, 48.9, 48.9]}}, "PBEsol": {"mean_conductivity_at_300_K_without_free_carriers_W_per_m_K": {"pure": 2220, "1e17 per cm³": 2170, "1e18 per cm³": 1930, "1e19 per cm³": 1120, "1e20 per cm³": 295, "1e21 per cm³": 55.6}, "defects_per_cm3_that_lower_it_by": {"a tenth": 6.7e+17, "half": 1e+19}, "with_1e20_defects_per_cm3": {"fall_at_300_K_percent": 87, "added_thermal_resistivity_at_300_K_m_K_per_kW": 2.9, "conductivity_at_300_K_with_part_of_the_scattering_W_per_m_K": {"the change of mass alone": 485, "the change of the bonds alone": 364}, "other_conductivities_W_per_m_K": {"at 200 K": {"pure": 4770, "with_defects": 285}, "at 400 K": {"pure": 1510, "with_defects": 317}, "at 600 K": {"pure": 934, "with_defects": 315}, "with boundaries that limit free paths to 20 nm, at 300 K": {"pure": 79.5, "with_defects": 59.5}, "with boundaries that limit free paths to 100 nm, at 300 K": {"pure": 319, "with_defects": 142}, "with boundaries that limit free paths to 1000 nm, at 300 K": {"pure": 1210, "with_defects": 222}}, "below_which_half_of_the_heat_is_carried_by_relaxation_times_at_300_K": {"frequency_THz": {"pure": 14}, "free_path_nm": {"pure": 490}}, "mean_scattering_rates_of_phonons_at_300_K_per_ns": {"4 THz": {"by_the_defects": 83, "by_their_mass_alone": 39, "by_their_bonds_alone": 33, "in_the_pure_crystal": 4.1}, "6 THz": {"by_the_defects": 88, "by_their_mass_alone": 1500, "by_their_bonds_alone": 910, "in_the_pure_crystal": 8.2}, "8 THz": {"by_the_defects": 97, "by_their_mass_alone": 180, "by_their_bonds_alone": 300, "in_the_pure_crystal": 13}, "12 THz": {"by_the_defects": 240, "by_their_mass_alone": 69, "by_their_bonds_alone": 100, "in_the_pure_crystal": 19}, "16 THz": {"by_the_defects": 170, "by_their_mass_alone": 54, "by_their_bonds_alone": 180, "in_the_pure_crystal": 22}, "24 THz": {"by_the_defects": 130, "by_their_mass_alone": 80, "by_their_bonds_alone": 110, "in_the_pure_crystal": 42}}}, "the_guest's_neighbours": [{"to": "1 C", "distance_Å": 1.88, "stretching_constant_eV_per_Å2": 28.4}, {"to": "3 C", "distance_Å": 1.9, "stretching_constant_eV_per_Å2": 24.4}], "C's_neighbours_in_the_pure_crystal": [{"to": "4 C", "distance_Å": 1.54, "stretching_constant_eV_per_Å2": 14.2}], "principal_stiffnesses_against_moving_that_atom_alone_eV_per_Å2": {"Au": [36.8, 36.8, 47.1], "C in the pure crystal": [45.1, 45.1, 45.1]}}}, "structure": {"host": {"cell_in_Å": {"r²SCAN": {"a": 3.561}, "HSE06": {"a": 3.543}, "PBEsol": {"a": 3.555}}, "sites_in_r²SCAN": [["C", "8a", 0.125, 0.125, 0.125]], "origin_choice": 2, "starting_structure": "a measured one from the Crystallography Open Database"}, "the_guest's_place_in_r²SCAN_as_fractions_of_the_cell": [0.113, 0.137, 0.137], "nearby_atoms_in_r²SCAN_in_Å_from_the_guest_with_x_along_a_and_y_in_the_plane_of_a_and_b": [["Au", 0.0, 0.0, 0.0], ["C", -1.09, 1.09, 1.09], ["C", 1.14, -1.14, 1.02], ["C", 1.14, 1.02, -1.14], ["C", -1.02, -1.14, -1.14], ["C", 0.0, 1.8, 1.8], ["C", -1.8, 0.0, 1.8], ["C", -1.8, 1.8, 0.0], ["C", -1.77, -1.87, -0.07], ["C", 1.87, 1.77, -0.07], ["C", 0.07, 1.77, -1.87], ["C", -1.77, -0.07, -1.87], ["C", 0.07, -1.87, 1.77], ["C", 1.87, -0.07, 1.77], ["C", 0.03, -1.88, -1.88], ["C", 1.88, -0.03, -1.88], ["C", 1.88, -1.88, -0.03]]}, "notes": {"on all the methods": ["These values are for this defect alone, spread at random, with no clusters or precipitates. The higher concentrations may be far more than the crystal can dissolve.", "A charged defect comes with free carriers or with other defects that balance its charge, and their own scattering is left out, as is any heat that carriers conduct. For a shallow dopant, the free carriers can scatter more than the dopant does.", "Scattering by the defect's spin, or by its hopping between equivalent distortions, is left out.", "Spin–orbit coupling is left out.", "In r²SCAN, the added resistivity at 1e20 per cm³ changes by 1.2% without the finest mesh of wavevectors, by relaxation times, and by under 0.1% if the second neighbours' own force constants come from the strain alone.", "The pure crystal's own force constants and scattering rates were calculated once beforehand, in 65 core-hours, which the runs below leave out.", "VASP prints its BRMIX warning once in a charged cell's first, rough run, since that starts from neutral atoms' density. That one is harmless."]}, "run_times": ["r²SCAN relaxation in VASP, 2 runs (64 to 216 atoms): 293 to 610 s each on 32 vCPUs (AMD EPYC).", "r²SCAN relaxation in VASP, 2 runs (64 atoms): 42 to 174 s each on 16 vCPUs (AMD EPYC).", "r²SCAN force constants in VASP (64 atoms): 689 s on 16 vCPUs (AMD EPYC).", "the change in the force constants, and the supercell's stability, 4 runs: 1 to 2 s each on 4 vCPUs (AMD EPYC, Intel Xeon).", "r²SCAN force constants in VASP, 4 runs (216 atoms): 664 to 1,082 s each on 32 vCPUs (AMD EPYC, Intel Xeon).", "the T-matrix, and the Boltzmann equation in phono3py, 3 runs: 323 to 461 s each on 16 vCPUs (AMD EPYC, Intel Xeon).", "the scattering's phase shifts, for any resonances, 3 runs: 89 to 93 s each on 16 vCPUs (AMD EPYC, Intel Xeon).", "HSE06 relaxation in VASP (64 atoms): 328 s on 16 vCPUs (AMD EPYC).", "HSE06 single point, with the orbitals' phases, in VASP (64 atoms): 122 s on 16 vCPUs (Intel Xeon).", "HSE06 force constants in VASP (64 atoms): 1,914 s on 16 vCPUs (Intel Xeon).", "PBEsol relaxation in VASP (64 atoms): 44 s on 16 vCPUs (AMD EPYC).", "PBEsol force constants in VASP (64 atoms): 328 s on 16 vCPUs (AMD EPYC)."]}